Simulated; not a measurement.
{"formula": "ScNi2Si2", "space_group": "I4/mmm", "property": "vacancy", "of": {"defect": "Ni vacancy", "charge": 0}, "method": {"name": "r²SCAN supercell, relaxed in a fixed cell", "program": "dft", "known_error": "In 25 pure metals the vacancy's energy was 0.3 eV from the measured one on average and up to 1.1 eV off; no alloy or metallic compound was checked, and of magnetic compounds only two oxides, whose O vacancies were 0.3 and 0.9 eV too high."}, "notes": ["It is in a supercell of 60 atoms that repeats every 9.5 Å.", "In the compound the chemical potential of Ni is at most its element's, and wherever it is lower, the vacancy costs less by as much."], "values": {"formation_energy_with_its_atom_put_in_its_element_eV": 1.47, "the_same_with_no_atom_moved_eV": 1.77, "element_as": "ferromagnetic fcc Ni (space group Fm-3m)", "change_of_net_moment_muB": 0.0}, "structure": {"cell": {"a": 3.794, "c": 9.527}, "sites": [["Sc", "2a", 0, 0, 0], ["Ni", "4d", 0, 0.5, 0.25], ["Si", "4e", 0, 0, 0.3782]], "relaxed_in": "r²SCAN", "starting_structure": "a calculated one from the Materials Project"}, "ground_state": {"method": "r²SCAN", "program": "dft", "energy_above_hull_meV_per_atom": 0, "magnetic_order": "none"}, "notes_on_the_results": {"notes": ["Relaxing moves the nearest atoms: 4 Si by 0.18 Å inwards; 4 Ni by 0.06 Å outwards.", "A learned potential (PET-OMat) gave DFT its first guess, and found no other low minimum by pushing the atoms around this vacancy."]}, "run_times": {"this_property": ["The learned potential PET-OMat, relaxations of a supercell with a vacancy (59 atoms, 1 defect position): 38 s on 16 vCPUs (AMD EPYC).", "r²SCAN relaxation in a fixed cell, 2 runs (3×3×3 k-mesh, 4 steps): 38 s (60 atoms) and 41 s (59 atoms) on 16 vCPUs (AMD EPYC).", "r²SCAN single point, 5 runs: from 26 s (5 atoms, 2,160 k-points) to 1.7 min (59 atoms, 180 k-points) on 16 vCPUs (AMD EPYC), summing to 4.9 min.", "r²SCAN single point (5 atoms, 324 k-points): 8 s on 4 vCPUs (Intel Xeon).", "Together these used 1.8 vCPU-hours.", "Its runs, timed or not, include those on the perfect crystal, but not any shared ones behind its element's energy."]}}